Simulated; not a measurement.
{"formula": "Ca3NpO6", "space_group": "R-3", "property": "magnetic ground state among collinear orders", "method": {"name": "r²SCAN", "program": "dft", "known_error": "On compounds of Ce, Yb and the actinides in our tests, it told rightly whether a magnet has a net moment or is an antiferromagnet in 29 of 41, and gave moments to 30 of 43 that have no magnetic order."}, "notes": ["The moments are spins alone, and a site's is that within a sphere whose radius is about 0.4 of its atom's shortest bond.", "A label such as Np1 counts that element's sites, in the structure's order.", "The values with spin–orbit coupling rest on a further run, with no atom moved and the spins started along c. All the others leave it out. A small change in an actinide's spin doesn't show that the coupling matters little.", "A partly filled 5f shell has several states in r²SCAN, and a calculation can end in one that is up to 0.1 eV per atom above the lowest, with another gap and another ranking of the magnetic orders.", "The moments on neptunium are the spins alone, without the orbital moment, which opposes the spin and is usually as large or larger. The real moments on neptunium, and their order, may be quite different, or they may vanish.", "r²SCAN puts the filled 5f levels of neptunium too high and the empty ones too low, so the real gap may be much wider than r²SCAN's, as it was by 1.5 to 2 eV in our tests of three dioxides.", "With spin–orbit coupling a gap in r²SCAN is usually too narrow, so it needn't be nearer the real one than the gap without."], "caution": "Some of these results are doubtful; see the notes after them.", "values": {"magnetic_order": "ferrimagnetic", "kind_of_order_is_decided_in_this_method": false, "net_moment_μB_per_formula_unit": 0.0, "site_moments_μB": {"Np1": 1.01, "Np2": -1.02, "O1": -0.04, "O2": 0.04}, "with_spin_orbit": {"sizes_of_spin_moments_μB": {"Np": 0.95}}, "without_it_on_the_same_k_points": {"sizes_of_spin_moments_μB": {"Np": 1.02}}, "list_of_orders": [{"order": "spins opposed in half of the Np1–Np2 pairs at 5.67 Å, half at 5.85 Å and all of the Np2–Np2 pairs at 6.70 Å", "energy_meV_per_magnetic_atom": -0.4}, {"order": "spins opposed in none of the Np1–Np2 pairs at 5.67 Å, 2/3 at 5.85 Å and 2/3 of the Np2–Np2 pairs at 6.70 Å", "energy_meV_per_magnetic_atom": -0.4}, {"order": "spins opposed in half of the Np1–Np2 pairs at 5.67 Å, half at 5.85 Å and none of the Np2–Np2 pairs at 6.70 Å", "energy_meV_per_magnetic_atom": -0.3}, {"order": "spins opposed in all of the Np1–Np2 pairs at 5.67 Å, 1/3 at 5.85 Å and 2/3 of the Np2–Np2 pairs at 6.70 Å", "energy_meV_per_magnetic_atom": -0.2}, {"order": "the ground state's order (spins opposed in all of the Np1–Np2 pairs at 5.67 Å, all at 5.85 Å and none of the Np2–Np2 pairs at 6.70 Å)", "energy_meV_per_magnetic_atom": -0.2}, {"order": "parallel spins", "energy_meV_per_magnetic_atom": 0}]}, "structure": {"cell": {"a": 9.593, "c": 11.336}, "sites": [["Ca", "18f", 0.0391, 0.2676, 0.2099], ["Np", "3a", 0, 0, 0], ["Np", "3b", 0, 0, 0.5], ["O", "18f", 0.0263, 0.1809, 0.8876], ["O", "18f", 0.0294, 0.1978, 0.4052]], "relaxed_in": "r²SCAN", "starting_structure": "a calculated one from the Alexandria database"}, "ground_state": {"method": "r²SCAN", "program": "dft", "energy_above_hull_meV_per_atom": 0}, "notes_on_the_results": {"notes": ["By their coarse meshes of k-points, the list's energies can be several meV off.", "The lowest orders that were compared lie within 1 meV per magnetic atom of each other, so in this method the crystal would order only below about 10 K, if at all, unless other pairs of spins couple more strongly.", "The magnetic order is undecided, since the lowest states are too close to rank with confidence. One of them has a net moment of 0.5 μB per formula unit, and the values are for another. Its opposed Np moments are equal, as in an antiferromagnet, and it counts as ferrimagnetic only because no symmetry relates their sites. Spins are opposed in all of the Np1–Np2 pairs at 5.67 Å and in all at 5.85 Å.", "No state is clearly lower than this one, of those found from eight collinear starts. The list's distances and energies, per Np, are from rougher runs with fewer k-points, on the structure relaxed from parallel spins. With the full k-points, and relaxed only where that promised a gain, this state lies 0.2 meV per Np below parallel spins. Relaxing this order promised next to no gain, so its structure is the one to which the parallel start relaxed. The list leaves out further states, from −0.1 up."]}}